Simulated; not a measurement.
{"formula": "CaAg2Si2", "space_group": "P4/nmm", "property": "electric field gradients and quadrupole couplings", "method": {"name": "r²SCAN", "program": "dft", "known_error": "In our tests on 74 crystals, 83 quadrupole couplings of various elements lay typically 10% from the measured ones, and within 25% four times in five, though small ones can be far off."}, "notes": ["The gradients are for atoms at rest. Vzz is the tensor's principal value of largest size. A coupling is the size of eQVzz/h, for the isotope's tabulated quadrupole moment Q (Stone, IAEA, INDC(NDS)-0833, 2021). A site's number counts its element's sites in the structure's order."], "caution": "The crystal's structure or ground state is in some doubt; see the notes after the results.", "structure": {"origin_choice": 2, "cell": {"a": 4.207, "c": 10.897}, "sites": [["Ca", "2c", 0.25, 0.25, 0.2455], ["Ag", "2a", 0.75, 0.25, 0], ["Ag", "2c", 0.25, 0.25, 0.6372], ["Si", "2b", 0.75, 0.25, 0.5], ["Si", "2c", 0.25, 0.25, 0.8632]], "relaxed_in": "r²SCAN", "starting_structure": "a guess, made by putting other elements into a structure that a learned potential had relaxed, and scaling its cell"}, "values": {"sites": {"Ca": {"Vzz_1e21_V_per_m2": 1.21, "asymmetry": 0.0, "Vzz_axis": "along c", "isotope": "43Ca", "quadrupole_coupling_size_MHz": 1.19, "highest_NQR_line_MHz": 0.256}, "Ag1": {"Vzz_1e21_V_per_m2": -1.33, "asymmetry": 0.0}, "Ag2": {"Vzz_1e21_V_per_m2": -4.98, "asymmetry": 0.0}, "Si1": {"Vzz_1e21_V_per_m2": -3.56, "asymmetry": 0.0}, "Si2": {"Vzz_1e21_V_per_m2": -0.22, "asymmetry": 0.0}}}, "ground_state": {"method": "r²SCAN", "program": "dft", "energy_above_hull_meV_per_atom": 157, "magnetic_order": "none"}, "notes_on_the_results": {"notes": ["At Ag1, Ag2, Si1 and Si2, a coarser mesh of k-points may change the gradient by up to a quarter, or by 0.04 × 10²¹ V/m² where it is small.", "The remaining notes are on the crystal's structure and ground state.", "Another structure of this formula, one built by analogy with a form of CaAu₂Si₂, in space group I4/mmm, lies 147 meV per atom below the crystal."]}, "run_times": {"this_property": ["r²SCAN single point with electric field gradients (10 atoms, 1,960 k-points): 10 s on 16 vCPUs (AMD EPYC).", "r²SCAN single point with electric field gradients (10 atoms, 968 k-points): 32 s on 4 vCPUs (Intel Xeon).", "Together these used 4.8 vCPU-minutes."]}}